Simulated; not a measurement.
{"formula": "IrSe2F", "space_group": "R3m", "property": "Mössbauer parameters", "of": {"nucleus": "193Ir"}, "method": {"name": "r²SCAN+rVV10", "program": "dft", "known_error": "These runs use's own PAW data, which differ from the ground state's."}, "notes": ["Spin–orbit coupling is left out, which can move the gradients at and beside Ir. In our tests it moved some heavy elements' by next to nothing, and Bi's in Bi₂Se₃ by over half.", "The remaining notes are on the crystal's structure and ground state.", "In our tests on compounds of Rh, Ir, Pd, Pt or Au with oxygen or a halogen, the gap in r²SCAN+rVV10 was typically 30 to 50% narrower than HSE06's, which may itself be too wide.", "With spin–orbit coupling a gap in r²SCAN+rVV10 is usually too narrow, so it needn't be nearer the real one than the gap without."], "structure": {"cell": {"a": 3.783, "c": 19.683}, "sites": [["Ir", "3a", 0, 0, 0], ["Se", "3a", 0, 0, 0.2649], ["Se", "3a", 0, 0, 0.7167], ["F", "3a", 0, 0, 0.8079]], "relaxed_in": "r²SCAN+rVV10", "starting_structure": "a calculated one from the Alexandria database"}, "values": {"sites": {"Ir": {"isomer_shift_mm_per_s": -0.29, "quadrupole_splitting_mm_per_s": 2.8, "Vzz_1e21_V_per_m2": 18.1, "asymmetry": 0, "Vzz_axis": "along c"}}}, "ground_state": {"method": "r²SCAN+rVV10", "program": "dft", "energy_above_hull_meV_per_atom": 142, "magnetic_order": "none"}, "notes_on_the_results": {"notes": ["The parameters are for atoms at rest. Velocities are for the γ ray of 73 keV. The splitting has the sign of eQVzz, for the ground level's tabulated quadrupole moment Q of +751 mb (Stone, IAEA, INDC(NDS)-0833, 2021).", "By Löwdin's projections in the DFT code, Ir's d orbitals hold 7.92 electrons, and dxy + dx²−y² − (dxz + dyz)/2 − dz² is −0.02, with z along the axis of Vzz. These counts move charge from anions to cations, so they compare only between sites with like neighbours, and to about 0.03 electron. A positive imbalance makes Vzz more positive, but uneven p orbitals, which aren't counted, often outweigh it.", "The isomer shift is against Ir metal, from the density at the nucleus by a straight line that is fitted to the measured shifts of 7 sites. So few sites make the known error itself unsure, and five of them are complex ions, which we calculated in salts of our own choice."]}, "run_times": {"this_property": ["r²SCAN+rVV10 single point with electric field gradients (4 atoms, 500 k-points): 13 s on 4 vCPUs (Intel Xeon).", "r²SCAN+rVV10 single point (4 atoms, 500 k-points): 11 s on 4 vCPUs (AMD EPYC).", "Together these used 96 vCPU-seconds."]}}